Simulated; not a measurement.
{"formula": "SrMnSi2O6", "space_group": "C2/c", "property": "magnetic ground state among collinear orders", "method": {"name": "r²SCAN+U (U = 1.7 eV on Mn)", "program": "dft", "known_error": "On oxides and halides with a U in our tests, it told rightly whether a magnet has a net moment or is an antiferromagnet in 158 of 184, missed measured ordered moments by 0.3 μB on average, and gave an order to 10 of 11 that really have none. Its competing phases and elements may have used one too. Put on one zero, their energies agreed within 0.13 meV per atom in nine of ten, but about one magnetic run in fifty ended in another state."}, "notes": ["The moments are spins alone, and a site's is that within a sphere whose radius is about 0.4 of its atom's shortest bond.", "In our tests on oxides of divalent Mn or Ni, the gap in r²SCAN with a U was mostly too narrow, by up to 1.8 eV."], "caution": "Some of these results are doubtful; see the notes after them.", "structure": {"cell": {"a": 9.997, "b": 9.431, "c": 5.293, "beta": 103.79}, "sites": [["Sr", "4e", 0, 0.194, 0.25], ["Mn", "4e", 0, 0.5971, 0.25], ["Si", "8f", 0.2164, 0.0897, 0.7801], ["O", "8f", 0.1186, 0.4156, 0.148], ["O", "8f", 0.1437, 0.2386, 0.701], ["O", "8f", 0.1557, 0.0159, 0.0186]], "relaxed_in": "r²SCAN+U (U = 1.7 eV on Mn)", "starting_structure": "a guess, made by putting other elements into another crystal's structure, and relaxing or resizing it with learned potentials"}, "values": {"magnetic_order": "antiferromagnetic", "kind_of_order_is_decided_in_this_method": true, "net_moment_μB_per_formula_unit": 0.0, "site_moments_μB": {"Mn": [4.26, -4.26]}, "list_of_orders": [{"order": "spins opposed in half of the Mn–Mn pairs at 3.22 Å and all at 5.83 Å", "energy_meV_per_magnetic_atom": -2.2}, {"order": "the ground state's order (spins opposed in all of the Mn–Mn pairs at 3.22 Å and all at 5.83 Å)", "energy_meV_per_magnetic_atom": -2.2}, {"order": "spins opposed in half of the Mn–Mn pairs at 3.22 Å and half at 5.83 Å", "energy_meV_per_magnetic_atom": -2.1}, {"order": "spins opposed in all of the Mn–Mn pairs at 3.22 Å and half at 5.83 Å", "energy_meV_per_magnetic_atom": -2.1}, {"order": "parallel spins", "energy_meV_per_magnetic_atom": 0}]}, "ground_state": {"method": "r²SCAN+U", "program": "dft", "energy_above_hull_meV_per_atom": 0}, "notes_on_the_results": {"notes": ["By their coarse meshes of k-points, the list's energies can be several meV off.", "Spins are opposed in all of the Mn–Mn pairs at 3.22 Å. The spins form alternating (001) layers, 2.6 Å apart.", "This is the lowest state found from ten collinear starts. The list's distances and energies, per Mn, are from rougher runs with fewer k-points, on the structure relaxed from parallel spins. With the full k-points, and relaxed only where that promised a gain, this state lies 2.2 meV per Mn below parallel spins. Relaxing this order promised next to no gain, so its structure is the one to which the parallel start relaxed. The list leaves out further states, from −2.0 up."]}}